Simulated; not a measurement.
{"step": "Ru(chd)(CO)3* → Ru(chd)(CO)2* + CO*", "covered_by": "H*, 26 in the cell, or 16.1 a nm²", "abbreviations": {"chd": "1,3-cyclohexadiene, C6H8"}, "face": "RuAl(100)", "about": "Part of a network of reactions for the thermal atomic layer deposition of RuAl on itself. The slab was cut from the crystal at rev-vdW-DF2's lattice (a = 2.993 Å), and is 8.8 Å thick, with its lowest 57% of atoms held and Al outermost. In rev-vdW-DF2 it had the lowest surface energy of 8 endings of 5 low-index faces that aren't polar, each in its smallest cell, at chemical potentials midway between those of the film's equilibria with its two neighbouring solids. In rev-vdW-DF2's tests of this slab with Cl, CO and an adatom, a finer k-mesh than the energies' moved an energy of adsorption by up to 0.02 eV (0.9%), a wider cell (where the site was the same) by 0.02 eV (0.9%), and more held layers by 0.02 eV (1.2%), where the percentages are of those energies' mean size.", "method": "Plane-wave PAW DFT in our DFT code. rev-vdW-DF2 made the structures and vibrations, from starts that learned potentials proposed, and r²SCAN+rVV10, optB88-vdW and RPBE are single points on those structures. optB88-vdW is close kin to rev-vdW-DF2, so their agreement shows little. RPBE has no dispersion, so it binds large fragments too weakly, to the slab and to each other. A star marks what is adsorbed. Energies are electronic, with no zero-point energy unless they say so. PET-MAD ran with D3 dispersion. The slab is Al72Ru54, with its lowest 72 atoms held, in a cell of 1.61 nm² by 27.5 Å, with a dipole correction. Its k-mesh is 2×2 shifted for structures and 3×3 for energies, which are extrapolated from a Gaussian smearing of 0.2 eV. Each energy had a search for lower electronic states. rev-vdW-DF2's also tested for a magnet, and the other methods have spin only where it found one. In a bond or a structure the slab's atoms are marked (s) and the layer's (l), and z is from the slab's highest atom under the layer alone. Atoms count as bonded within 1.22 times the sum of their covalent radii plus 0.1 Å, and hollows of different stacking aren't told apart. Wavenumbers are with the slab held still, so by the reduced mass the stretch of a bond to one of its atoms is too low, by up to about half where that atom is much the lighter. The layer is held still too, so the stretch of a heavy atom's bond to one of its light atoms can be several times too low. The layer's copies are spectators, and whatever the equation names is added to them. Every structure has that same count, which stay whole on the slab but are arranged anew, and its energy is taken against the layer alone, as its own search arranged it, which needn't be the lowest way. What is added can squeeze the spectators into the rest of a small cell, which can cost more than on a wide face at this coverage. Only a metal atom that is added, bare or in a complex, may bond to spectators, and not if one of its ligands is their like. Any other bond to one counts as another species, and so as another step. Whether such a layer would form, or last at a process's temperature, isn't tested here. Each reactant and product is at its lowest found, in a cell of its own with the whole layer. But Ru(chd)(CO)3* was sought by landing the free molecule, so a lower form may lie behind a barrier. A path may pass through such a form, and the values still count from the given one.", "the_layer_alone_in_rev-vdW-DF2": {"copies_by_their_bonds": {"H to 1 Ru": 15, "H to 1 Al": 11}}, "search": "The learned potential PET-MAD began 18 scans and 40 guesses with the bonds half made, tried tops in 128 further arrangements of the spectators, and refined the lowest. Another search began from a low pose of Ru(chd)(CO)3* that DFT had relaxed, and DFT also tried pulling that apart. DFT tried only the lowest few paths, and a lower one may exist. Moves between sites, of the spectators too, are taken to be faster than the step.", "known_errors": ["Against 15 barriers of small molecules on Ru, Rh, Ir and NiAl, derived from measurements (three are those of functionals that match molecular beams, one of them RPBE), the mean absolute error was 0.41 eV (46% of the mean size) in rev-vdW-DF2, 0.50 (55%) in r²SCAN+rVV10, 0.35 (39%) in optB88-vdW and 0.16 (18%) in RPBE. On average rev-vdW-DF2 put the 7 from the gas 0.56 eV (77%) too low, the 5 splittings on the surface 0.29 eV (31%) too low and the 3 recombinations 0.28 eV (22%) too high. In rev-vdW-DF2, 29 differences between them of over 0.2 eV (0.87 on average) were 58% off, and 86% had the right sign. So rev-vdW-DF2 missed our pass mark (0.2 eV and 25%, with differences under 50% off and 85% right in sign). RPBE met it. Trends between faces are barely tested. No measured case had a halogen, a precursor or a large ligand, or was on Mo or a silicide.", "In all 26 whole reactions that were checked against tabulated enthalpies (of metal halides, carbonyls and RuO₄), all four methods put the way from the gaseous precursor to the film too far uphill, by a mean 1.6 to 1.9 eV a molecule (47% to 57% of the mean size). Their spread doesn't show this error, and how it's shared among the steps is unknown.", "That check is of clean faces. Among spectators only two values were checked, water's binding among O on Ru and CO's barrier to burning among O on Rh (with 0.44 of a layer, against the measured 0.5), and the mean absolute error was 0.18 eV (20% of the mean size) in rev-vdW-DF2, 0.33 (37%) in r²SCAN+rVV10, 0.18 (21%) in optB88-vdW and 0.27 (30%) in RPBE. These are too few for a pass.", "A lower arrangement may exist. A fragment that is no step's reactant has seldom had such a start.", "Of 161 random states and tops on covered faces, a search twice as long from another seed found one lower by over 0.1 eV for 29 (18%), by 1.12 eV at most, and only a higher one for 25. It found one for 1 of the 2 that had none.", "In 14 random cases with no spin in the narrower cells, VASP's r²SCAN+rVV10 gave the saddles' heights over their two ends within 0.008 eV of this program's on average (1.0% of their mean size), and 0.04 eV at worst."], "outcome": "The top is a saddle that was converged on DFT's forces, with a negative curvature along its mode. DFT relaxations from its two sides gave the structures before and after it. Those could stop at 0.05 eV/Å, so either may be a shelf and no true minimum. The saddle's mode hardly changes the reacting Ru–C distance, so it's mainly another motion, such as a turn, a slide or an approach to the slab.", "top_above_the_reactants_eV": {"covered": {"rev-vdW-DF2": 0.56, "r²SCAN+rVV10": 0.26, "optB88-vdW": 0.75, "RPBE": 1.13, "range": "0.87 eV, 129% of their mean size (0.49 eV without RPBE)"}, "clean": {"rev-vdW-DF2": 0.59, "r²SCAN+rVV10": 0.61, "optB88-vdW": 0.63, "RPBE": 0.87}}, "top_above_the_free_molecule_eV": {"covered": {"rev-vdW-DF2": -1.83, "r²SCAN+rVV10": -2.51, "optB88-vdW": -1.74, "RPBE": 0.78, "range": "3.29 eV, 192% of their mean size (0.77 eV without RPBE)", "signs": "differ, but only by RPBE's"}, "clean": {"rev-vdW-DF2": -0.92, "r²SCAN+rVV10": -0.9, "optB88-vdW": -1.06, "RPBE": 0.92}}, "rise_of_the_top_from_the_clean_face_eV": {"rev-vdW-DF2": -0.91, "r²SCAN+rVV10": -1.62, "optB88-vdW": -0.68, "RPBE": -0.15, "range": "1.47 eV, 175% of their mean size (0.94 eV without RPBE)", "signs": "agree"}, "entrance": "PET-MAD pressed the molecule through the layer onto the slab and lifted it off in several ways, and DFT relaxed only the highest point of the lowest one or two, with the height of its centre held and springs that keep its bonds from stretching far, which can raise it. A point whose layer then moved by over 0.8 Å is passed over, so the easiest way in may be lower. It lay 2.9 Å from the slab, and at -0.36 eV against the free molecule in rev-vdW-DF2. So no clear barrier over the gas was seen, but the potential may hide one further in.", "rates": {"about": "By transition-state theory, at kT/h over the highest in free energy of the top and the two sides, with no tunnelling, diffusion or count of equivalent paths. Where two fragments meet, a constant is per site, and is to be multiplied by both coverages. The adsorbate's atoms vibrate harmonically on a rigid slab, with imaginary modes and those under 50 cm⁻¹ raised to that, which understates the entropy of what is loosely bound. They leave out the layer's own vibrations and the entropy of its arrangements. The products apart have no energy here, so no rise to them is counted.", "°C": [200, 300, 400], "forward": {"rev-vdW-DF2_zero_point_change_to_the_top_eV": -0.04, "rev-vdW-DF2_prefactor_over_the_top_at_300_°C_per_s": "9.4e+10", "log10_rate_constant_per_s": {"rev-vdW-DF2": [5.5, 6.4, 7.1], "r²SCAN+rVV10": [8.7, 9.1, 9.3], "optB88-vdW": [3.5, 4.8, 5.7], "RPBE": [-0.6, 1.4, 2.8], "range": [9.3, 7.7, 6.5], "range_without_RPBE": [5.2, 4.3, 3.6]}}, "from_the_gas": {"about": "Of an ideal gas that is trapped at every collision, and then either leaves or takes this step, on 15 sites a nm². It assumes a free way to where the path begins, which may be a ready hole in the layer, so the real chance may be orders of magnitude lower.", "collisions_per_site_and_s_at_10_Pa": [5000.0, 4500.0, 4200.0], "log10_chance_per_collision_if_the_way_in_is_free": {"rev-vdW-DF2": [0.0, 0.0, 0.0], "r²SCAN+rVV10": [0.0, 0.0, 0.0], "optB88-vdW": [0.0, 0.0, 0.0], "RPBE": [-17.3, -15.9, -14.9], "range": [17.3, 15.9, 14.9], "range_without_RPBE": [0.0, 0.0, 0.0]}}}, "in_rev-vdW-DF2": {"apart": {"Ru(chd)(CO)3*": "Ru to 1 Al; C to 1 Al; O to 1 Al (×2)"}, "along_the_path": {"before": {"eV_against_the_top_on_the_structures_mesh": -0.24, "parting_Ru1–C18_Å": 2.34, "bonded": "Ru to 1 Al; O to 1 Al (×3); C to 2 Al"}, "top": {"eV_against_the_top_on_the_structures_mesh": 0.0, "parting_Ru1–C18_Å": 3.35, "bonded": "Ru to 1 Al; H to 1 Al; O to 1 Al (×3); C to 3 Al and 1 Ru"}, "after": {"eV_against_the_top_on_the_structures_mesh": -0.21, "parting_Ru1–C18_Å": 3.29, "bonded": "Ru to 1 Al; H to 1 Al; C to 1 Al; O to 1 Al (×3); C to 2 Al and 1 Ru"}}, "at_the_top": {"bonds_to_the_slab_Å": {"Ru1–Al(s)": [2.56], "H13–Al(s)": [2.02], "O17–Al(s)": [1.96], "C18–Al(s)": [1.92, 2.17, 2.54], "C18–Ru(s)": [2.13], "O19–Al(s)": [1.84], "O21–Al(s)": [1.99]}, "own_bonds_Å": {"Ru1–C2": 2.21, "Ru1–C4": 2.21, "C2–C4": 1.43, "Ru1–C6": 2.31, "C4–C6": 1.43, "C6–C8": 1.51, "C8–C11": 1.53, "Ru1–C14": 2.47, "C2–C14": 1.45, "C11–C14": 1.52, "Ru1–C16": 1.82, "C16–O17": 1.21, "C18–O19": 1.32, "Ru1–C20": 1.83, "C20–O21": 1.21}, "bader_charge_e": -2.95, "bader_charges_e": {"Ru1": 0.31, "C2": -0.11, "C4": -0.1, "C6": -0.12, "C8": 0.05, "C11": 0.07, "C14": -0.3, "C16": 0.71, "O17": -1.3, "C18": -0.32, "O19": -1.26, "C20": 0.64, "O21": -1.28}, "work_function_eV": {"the_layer_alone": 5.49, "with_it": 4.57}, "wavenumbers_cm-1": "43 67 89 100 115 154 182 196 201 208 248 262 281 293 317 319 384 411 426 476 501 506 513 542 559 564 579 594 617 704 781 808 834 864 899 906 956 964 1004 1039 1082 1107 1133 1179 1188 1245 1269 1300 1342 1371 1402 1413 1424 1637 1710 2664 2831 2864 2921 2934 3074 3099 3110", "to_the_nearest_spectators_Å": ["H13–H(l) 2.29", "H15–H(l) 2.43", "C20–H(l) 2.48"], "structure_Å": "Ru1 0.00 0.00 2.49; C2 1.28 1.42 3.61; H3 2.26 1.08 3.94; C4 0.11 1.16 4.38; H5 0.16 0.57 5.29; C6 -1.13 1.54 3.78; H7 -2.05 1.18 4.25; C8 -1.26 2.83 3.02; H9 -1.75 3.60 3.65; H10 -1.95 2.68 2.17; C11 0.10 3.33 2.54; H12 0.51 4.11 3.21; H13 -0.02 3.92 1.59; C14 1.12 2.20 2.40; H15 2.12 2.54 2.04; C16 1.23 -1.30 2.15; O17 1.85 -2.23 1.70; C18 -2.73 0.46 0.62; O19 -3.74 0.05 1.37; C20 -1.34 -1.20 2.15; O21 -2.10 -2.08 1.81; Al(s) -0.34 -0.06 -0.04; Al(s) -0.33 4.16 -0.39; Al(s) 1.80 -2.22 -0.26; Ru(s) -2.45 -0.09 -1.42; Al(s) -2.43 2.15 -0.23; Al(s) -4.65 -0.12 -0.22; Al(s) -2.45 -2.22 -0.15; H(l) 1.80 4.11 0.22; H(l) 3.89 4.13 1.57; H(l) -0.26 -2.23 0.17"}}, "notes": ["Ru(chd)(CO)3* is bound differently on the clean face (Ru to 1 Al; C to 1 Al; O to 1 Al (×2)), so the two faces' values are of unlike states."], "doubts": ["Some of these results are doubtful; see the notes after them."], "notes_on_the_results": {"doubts": ["On a rigid slab the saddle has no imaginary mode, so its lowest one is left out of the rates."]}, "run_times": ["a search for a fragment's layers with the learned potential PET-MAD (164 atoms): 2,407 s on 16 vCPUs (Intel Xeon).", "anneals by molecular dynamics, and relaxations with a learned potential, and not DFT (152 atoms): 103 s on one shared H100.", "relaxations with a learned potential, and not DFT (152 atoms): 1 s on one shared H100.", "rev-vdW-DF2 relaxation of a slab in our DFT code, 4 runs (152 atoms): 57 to 400 s each on 16 vCPUs (AMD EPYC, Intel Xeon).", "rev-vdW-DF2 single point on a slab in our DFT code, with a search for lower electronic states, 4 runs (152 to 173 atoms): 84 to 599 s each on 16 vCPUs (AMD EPYC, Intel Xeon).", "a search for a fragment's poses with the learned potential PET-MAD (147 atoms): 1,534 s on 16 vCPUs (AMD EPYC).", "a search for a step's saddles with the learned potential PET-MAD, 3 runs (147 to 173 atoms): 2,668 to 5,389 s each on 16 vCPUs (AMD EPYC, AMD EPYC 9755).", "a search for a fragment's poses among spectators with the learned potential PET-MAD (173 atoms): 1,225 s on 16 vCPUs (AMD EPYC).", "rev-vdW-DF2 search for a saddle and its ends in our DFT code, with the learned potential PET-MAD choosing the steps, 3 runs (173 atoms): 6,307 to 7,668 s each on 16 vCPUs (AMD EPYC, Intel Xeon).", "r²SCAN+rVV10 single point on a slab in our DFT code, with a search for lower electronic states, 2 runs (152 to 173 atoms): 183 to 450 s each on 16 vCPUs (AMD EPYC, Intel Xeon).", "optB88-vdW single point on a slab in our DFT code, with a search for lower electronic states, 2 runs (152 to 173 atoms): 80 to 216 s each on 16 vCPUs (AMD EPYC, Intel Xeon).", "RPBE single point on a slab in our DFT code, with a search for lower electronic states, 2 runs (152 to 173 atoms): 87 to 120 s each on 16 vCPUs (Intel Xeon).", "rev-vdW-DF2 force constants of an adsorbate by finite differences in our DFT code, 4 runs (173 atoms): 2,680 to 3,265 s each on 16 vCPUs (Intel Xeon)."]}